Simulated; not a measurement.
{"formula": "Cs3Ru2Cl9", "space_group": "P6_3/mmc", "property": "refractive index and optical absorption", "method": {"name": "r²SCAN+rVV10 by independent particles, moved to HSE06's gap, without excitons, local fields, phonons or spin–orbit coupling", "program": "dft"}, "notes": ["The onsets share the error of HSE06's gap. In our tests on 13 compounds of Ru, Rh or Os without moments, to which it gave under 2.3 eV, HSE06's gap was always wider than the measured one, by 0.35 eV on average."], "caution": "Some of these results are doubtful; see the notes after them.", "values": {"refractive_index_at_long_wavelengths": 2.0, "electronic_permittivity": 4.0, "refractive_index_at_589_nm": 1.97, "refractive_index_at_589_nm_by_polarisation": {"across c": 1.83, "along c": 2.22}, "birefringence_at_long_wavelengths": 0.262, "birefringence_at_589_nm": 0.395, "abbe_number": null, "onset_of_direct_absorption_at_1_per_μm_eV": 1.88, "onset_above_band_gap_eV": 0.06, "onset_of_direct_absorption_at_10_per_μm_eV": 1.99, "direct_absorption_at_589_nm_per_μm": 0.61, "efficiency_of_an_ideal_solar_cell_0.5_μm_thick_by_direct_absorption_percent": 12.0}, "structure": {"cell": {"a": 7.183, "c": 17.314}, "sites": [["Cs", "2b", 0, 0, 0.25], ["Cs", "4f", "1/3", "2/3", 0.0756], ["Ru", "4f", "1/3", "2/3", 0.6736], ["Cl", "6h", 0.506, 0.012, 0.25], ["Cl", "12k", 0.1799, 0.3598, 0.595]], "relaxed_in": "r²SCAN+rVV10", "starting_structure": "a measured one from the Crystallography Open Database"}, "ground_state": {"method": "r²SCAN+rVV10", "program": "dft", "energy_above_hull_meV_per_atom": 0, "magnetic_order": "none"}, "notes_on_the_results": {"notes": ["The shift to HSE06's gap, of 1.18 eV, is probably set by d or f levels. It would then be false for the other transitions, and this spectrum far from the real one.", "Every transition is moved up by 1.18 eV, which makes the least direct gap 1.88 eV, as in HSE06. The band gap in HSE06 is 1.82 eV, and without phonons nothing is absorbed between the two.", "The transition across r²SCAN+rVV10's least direct gap, at M, is forbidden or nearly so: its Kane energy 2|p|²/m is under 0.01 eV. The first transition at that point whose mean Kane energy is 1 eV or more lies 1.24 eV higher.", "The polarisations' onsets lie close together: their spread, from where one reaches 1 per μm to where all do, is 0.02 eV.", "Up to 9 eV, the mean ε₂, smoothed, has 5 peaks, of which the lowest in energy and the most prominent are 0.90 at 2.0 eV, 6.4 at 3.1 eV, 2.8 at 5.3 eV and 4.9 at 6.9 eV.", "Light of 589 nm lies above the direct gap, so the index there is the real part of a complex one, which we haven't tested and which can change fast with the wavelength. The mean index doesn't rise from 656 nm to 486, where it is 2.33 and 2.18, so it has no Abbe number.", "Sunlight (AM1.5G) offers 19.1 mA/cm² above the band gap of 1.82 eV, of which a film 500 nm thick on a mirror, with no reflection at its front, absorbs 8.7 by direct transitions. With only the radiative loss of a perfect absorber with that gap, a film's efficiency would be 12.0%. That is as uncertain as the absorption near the edge.", "The shift exceeds the gap that it corrects, so the strength of the absorption near the edge is uncertain.", "The remaining notes are on the crystal's structure and ground state.", "At its size, the gap in r²SCAN+rVV10 is typically 20 to 40% too narrow, by our tests, and can be under half the real one."], "on_the_method": {"known_error": "In our test on pyrite, in which so large a shift was set by d levels, this method put the edge of absorption over 1 eV too high."}}, "run_times": {"this_property": ["HSE06 single point with band energies (28 atoms, 32 k-points, bands at 2 k-points): 58 s on 32 vCPUs (AMD EPYC).", "r²SCAN+rVV10 single point with independent-particle optics, 2 runs (28 atoms, 50 k-points): 23 s (1 k-point for the optics, 63 empty bands) and 12 min (158 empty bands) on 16 vCPUs (AMD EPYC).", "Together these used 3.8 vCPU-hours."]}}